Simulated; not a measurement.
{"formula": "HgSe", "space_group": "P3_221", "property": "point defect", "of": {"defect": "Li on Hg's site"}, "method": {"name": "DD-RSH-CAM supercell at one k-point, with the atoms held where r²SCAN+rVV10 left them after a search in PBEsol, and corrected for its size", "program": "VASP 6.6.1, with our DFT code for the band gap and the permittivities, and pydefect 0.10.1 for the correction", "known_error": "Four deep acceptors' levels were 0.4 to 1.2 eV deeper than measured."}, "notes": ["Charges from +1 to −1 were calculated, in a supercell of 54 atoms whose images lie 12.3 Å apart. There, at one mean-value k-point, away from Γ, VASP relaxed ten defect structures with PBEsol, and then, with r²SCAN+rVV10, the best at each charge that the defect held. A relaxation stops, often at its first step in the second functional, once it is predicted to gain under 4 meV more in the first or 8 meV in the second, and that gain is counted. One that runs out of steps may have up to 50 meV left. The size correction (after Kumagai and Oba) uses a static permittivity of 20 to 29 by axis.", "This Li has no valence electron left to give once the defect's charge is −1, so at +1 the further holes are on the host's atoms. Only the nearest neighbours are listed, so longer bonds may be left out.", "The remaining notes are on the crystal's structure and ground state.", "Without spin–orbit coupling, a narrow gap in r²SCAN+rVV10 of a compound of Sb, Te, Hg or Tl can be too wide as well as too narrow."], "caution": "Some of these results are doubtful; see the notes after them.", "structure": {"cell": {"a": 4.299, "c": 9.793}, "sites": [["Hg", "3a", 0.3041, 0, "2/3"], ["Se", "3b", 0.4857, 0, "1/6"]], "relaxed_in": "r²SCAN+rVV10", "starting_structure": "a calculated one from the Materials Project"}, "values": {"host_band_gap_eV": 1.48, "stable_charges": null, "transition_levels": [{"charges": "+1/-1", "above_valence_band_eV": null, "below_conduction_band_eV": null}]}, "ground_state": {"method": "r²SCAN+rVV10", "program": "our DFT code", "energy_above_hull_meV_per_atom": 0, "magnetic_order": "none"}, "notes_on_the_results": {"notes": ["VASP then ran DD-RSH-CAM on two of the defect's structures and on the perfect cell, with the atoms held. Those are the states that were stable in r²SCAN or might become so, and the hybrid hasn't tested any other charge. The valence-band top is the perfect cell's highest level, moved by r²SCAN's step from its k-point to the true top, and the gap of 1.5 eV is DD-RSH-CAM's by our DFT code. These values leave out spin–orbit coupling, which narrows the ground state's gap by 0.02 eV. DD-RSH-CAM's share of exact exchange falls from 100% at short range to 10% at long range, which is the inverse of the crystal's electronic permittivity, and is half way between at 0.4 Å.", "As the Fermi level rises through the gap, the defect's charge seems to go from +1 to −1. (+1/−1) isn't settled: at a charge of 0, the search for a trapped hole found only one that has at most a quarter of its orbital on any one atom, and whose depth this method can't give. Whatever that state's energy, the charges +1 and −1 cross 0.54 eV above the valence-band top and 0.94 eV below the conduction-band bottom, so the acceptor level is at least that deep. The charge of +1 may not be stable at all, since the state at a charge of 0 may lie lower.", "Counting from the valence-band top, the study from r²SCAN+rVV10's energies, in HSE06's gap of 1.4 eV, has (+1/−1) unsettled at 0.30 eV.", "At a charge of −1, it has 4 Se at 2.57 to 2.85 Å, where Hg had 2 Se at 2.52 Å, and lies 0.4 Å off the site. At a charge of +1, it has 5 Se at 2.56 to 3.08 Å, where Hg had 3 Se at 2.52 to 3.12 Å, and lies 0.7 Å off the site, and 2 Hg atoms have moved 0.7 to 1.0 Å off their sites, and two Se have formed a bond of 2.39 Å."]}, "run_times": {"this_property": ["Our DFT code, r²SCAN DFPT permittivity and Born charges with their ground state (6 atoms, 196 k-points, further k-points of its own for the field's response): 83 s on 4 vCPUs (Intel Xeon 6975P-C).", "Our DFT code, RPA@r²SCAN dielectric matrix at one q-point with its ground state (6 atoms, 4 k-points, 654 empty bands, 150 eV screening cutoff): 9 s on 16 vCPUs (AMD EPYC).", "Our DFT code, DD-RSH-CAM single point (6 atoms, 144 k-points): 43 s on 16 vCPUs (AMD EPYC).", "Our DFT code, DD-RSH-CAM's screened stand-in single point with band energies (6 atoms, 144 k-points, bands at 2 k-points): 75 s on 16 vCPUs (AMD EPYC).", "Our DFT code, r²SCAN single point, 2 runs (6 atoms): 6 s (81 k-points) and 8 s (243 k-points) on 4 vCPUs.", "Our DFT code, r²SCAN single point with band energies, 5 runs (6 atoms): from 3 s (81 k-points, bands at 19 k-points) to 16 s (81 k-points, bands at 69 k-points) on 4 vCPUs, summing to 39 s.", "Our DFT code, HSE06 single point with band energies (6 atoms, 144 k-points, bands at 2 k-points): 47 s on 16 vCPUs (AMD EPYC).", "Our DFT code, r²SCAN DFPT Γ-point phonons, permittivity and Born charges with their ground state (6 atoms, 196 k-points, further k-points of its own for the field's response): 79 s on 4 vCPUs (AMD EPYC 9R45).", "pydefect, finite-size charge corrections, 14 runs: 2 to 4 s each on 4 vCPUs, summing to 35 s.", "Its runs, timed or not, include those on the perfect crystal, and the semilocal search for the defect's structures."]}}